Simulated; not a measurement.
{"formula": "Ca2MnCr2O8·2H2O", "space_group": "P-1", "property": "refractive index and optical absorption", "method": {"name": "r²SCAN+U by independent particles, moved to HSE06's gap, without excitons, local fields, phonons or spin–orbit coupling", "program": "dft", "known_error": "We have no test on magnets, and in our tests on 54 other crystals with direct gaps over 1.2 eV, it missed the refractive index measured below the gap by 3% on average."}, "notes": ["The onsets share the error of HSE06's gap. In our tests on 44 magnetic insulators of 3d metals, HSE06 missed the measured gap, mostly an edge of absorption, by 0.7 eV on average, and was usually too wide.", "The remaining notes are on the crystal's structure and ground state.", "In our tests on oxides, the gap in r²SCAN with a U missed measured ones by 0.5 eV on average, and was about as often too wide as too narrow.", "r²SCAN+U can choose the wrong magnetic order, or give one to a crystal that really has none."], "caution": "Some of these results are doubtful; see the notes after them.", "values": {"refractive_index_at_long_wavelengths": 1.96, "electronic_permittivity": 3.83, "refractive_index_at_589_nm": 2.06, "refractive_index_at_589_nm_by_polarisation": {"at 53° from a": 1.98, "at 30° from b": 2.03, "at 38° from a": 2.18}, "birefringence_at_long_wavelengths": 0.09, "birefringence_at_589_nm": 0.196, "abbe_number": null, "onset_of_direct_absorption_at_1_per_μm_eV": 2.36, "onset_above_band_gap_eV": 0.04, "onset_of_direct_absorption_at_10_per_μm_eV": 3.01, "direct_absorption_at_589_nm_per_μm": 0, "efficiency_of_an_ideal_solar_cell_0.5_μm_thick_by_direct_absorption_percent": 10.5}, "structure": {"cell": {"a": 5.649, "b": 5.862, "c": 6.69, "alpha": 89.6, "beta": 76.46, "gamma": 71.2}, "sites": [["Ca", "2i", 0.3274, 0.4083, 0.7723], ["Mn", "1a", 0, 0, 0], ["Cr", "2i", 0.3481, 0.2443, 0.2371], ["O", "2i", 0.0727, 0.1579, 0.7014], ["O", "2i", 0.1049, 0.2963, 0.1088], ["O", "2i", 0.3001, 0.4748, 0.4102], ["O", "2i", 0.3782, 0.9791, 0.3396], ["O", "2i", 0.3808, 0.7511, 0.9412], ["H", "2i", 0.0785, 0.73, 0.3389], ["H", "2i", 0.1888, 0.0648, 0.5707]], "relaxed_in": "r²SCAN+U (U = 1.7 eV on Mn and 1 eV on Cr)", "starting_structure": "a calculated one from the Open Quantum Materials Database"}, "ground_state": {"method": "r²SCAN+U", "program": "dft", "energy_above_hull_meV_per_atom": 77, "magnetic_order": "antiferromagnetic"}, "notes_on_the_results": {"notes": ["Every transition is moved up by 1.56 eV, which makes the least direct gap 2.35 eV, as in HSE06. The band gap in HSE06 is 2.32 eV, and without phonons nothing is absorbed between the two.", "The transition across r²SCAN+U's least direct gap is forbidden or nearly so: its Kane energy 2|p|²/m is under 0.01 eV. No transition at that point up to 3.0 eV higher has a mean Kane energy of 1 eV.", "Some polarisation reaches 1 per μm at 2.35 eV, but from 2.74 to 2.94 eV none does, and only at 3.42 eV do they all. The first polarisation lies at 35° from a and the last at 60° from b, 86° apart. In between, the strongest absorption falls back to 0.00 per μm, at 2.86 eV.", "Up to 9 eV, the mean ε₂, smoothed by 0.1 eV, has 8 peaks, of which the lowest in energy and the most prominent are 0.66 at 2.5 eV, 1.3 at 3.1 eV, 2.7 at 4.9 eV and 2.3 at 5.5 eV.", "The mean index doesn't rise from 656 nm to 486, where it is 2.03 and 1.96, so it has no Abbe number.", "Sunlight (AM1.5G) offers 8.6 mA/cm² above the band gap of 2.32 eV, of which a film 500 nm thick on a mirror, with no reflection at its front, absorbs 5.7. With only the radiative loss of a perfect absorber with that gap, a film's efficiency would be 10.5%. That is as uncertain as the absorption near the edge.", "The shift exceeds the gap that it corrects, so the strength of the absorption near the edge is uncertain. Where that absorption is strong, the index is uncertain too, even at long wavelengths. In a magnet one shift for all transitions is crude, and those within an ion's own shell, which colour many such crystals, are missing.", "A weaker band lies below the main absorption, and the onset at 1 per μm may be either's."]}, "run_times": {"this_property": ["HSE06 single point with band energies (38 atoms, 24 k-points, bands at 7 k-points, spin-polarised): 68 s on 16 vCPUs (AMD EPYC).", "r²SCAN+U single point with independent-particle optics (38 atoms, 120 k-points, 60-point k-mesh for the optics, 273 bands, k·p interpolation between the k-points, spin-polarised): 1.7 min on 16 vCPUs (AMD EPYC).", "r²SCAN+U single point with independent-particle optics (38 atoms, 120 k-points, 1 k-point for the optics, 97 empty bands, spin-polarised): 91 s on 16 vCPUs (AMD EPYC).", "Together these used 70 vCPU-minutes."]}}